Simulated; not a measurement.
{"formula": "Ni3Al2", "space_group": "Fdd2", "property": "orbital make-up of the electronic states", "method": {"name": "r²SCAN, with Löwdin's projections of the states", "program": "our DFT code", "known_error": "In our tests on 61 crystals, our DFT code and VASP agreed within 0.05 eV on a centre and 1 point on a share nine times in ten, but another choice of orbitals often changes a share by 10 to 60% of itself, and typically moves a centre by 0.1 eV, or by 0.3 for an early metal's d and 0.7 for a metal's p."}, "notes": ["Our DFT code projects the states on free atoms' orbitals, made orthogonal by Löwdin's method, and our own script averages over energy, so counts and shares are approximate.", "A shell's centre is the mean energy of the middle 80% of its filled states, over all its element's atoms, and its marks are the means around their 10% and 90% points. Its count includes its share of the bonds, so a formally empty shell has one too.", "Energies are from the Fermi level, and states are counted down to −12 eV, or −17 for Al 3p. A shell may have gaps between its marks, so its centre is a mean and needn't be a level. Weight in a distant band can pull a mark far out, and the centre too.", "Densities of states are of both spins, and are converged to about 5%, except beside narrow peaks and in dips. Those at the Fermi level are averaged over about 0.1 eV, so beside a steep edge they take in its tail.", "The rest of the states lies in shells that aren't named, such as most elements' outer s, or in no orbital, as between the atoms. Most metals' empty p shells aren't projected on, so their neighbours' counts and shares take in part of that weight."], "caution": "The crystal's structure or ground state is in some doubt; see the notes after the results.", "values": {"filled_shells": {"Ni 3d": {"electrons_per_atom": 8.9, "centre_eV": -1.94, "lower_mark_eV": -3.6, "upper_mark_eV": -0.6}, "Al 3p": {"electrons_per_atom": 2.4, "centre_eV": -4.22, "lower_mark_eV": -7.9, "upper_mark_eV": -1.1}}, "states_at_the_fermi_level_per_eV_per_atom": 0.51, "mean_states_per_eV_per_atom_in_ranges_from_the_fermi_level": {"−1.5 to 0 eV": 1.57, "−0.3 to 0 eV": 0.68, "0 to 0.3 eV": 0.45, "0 to 1.5 eV": 0.26}, "shares_at_the_fermi_level_percent": {"Ni 3d": 66, "Al 3p": 22, "the rest": 13}, "states_at_the_fermi_level_per_eV_per_atom_of_its_element": {"Ni 3d": 0.56, "Al 3p": 0.27}}, "structure": {"cell": {"a": 8.431, "b": 11.904, "c": 4.601}, "sites": [["Ni", "8a", 0, 0, 0], ["Ni", "16b", 0.0457, 0.1017, 0.4613], ["Al", "16b", 0.0361, 0.1973, 0.9352]], "relaxed_in": "r²SCAN", "starting_structure": "a calculated one from the Alexandria database"}, "ground_state": {"method": "r²SCAN", "program": "our DFT code", "energy_above_hull_meV_per_atom": 72, "magnetic_order": "none"}, "notes_on_the_results": {"notes": ["Within 1.5 eV of the Fermi level the density of states, per eV and atom and averaged over about 0.1 eV, is highest (2.65) at −1.25 eV. Within 1.5 eV of the Fermi level it is lowest (0.12) at +1.25 eV.", "The remaining notes are on the crystal's structure and ground state.", "Another structure of this formula, one from the Materials Project in space group P4/mmm, lies 12 meV per atom below the crystal."]}, "run_times": {"this_property": ["Our DFT code, r²SCAN single point with density of states (10 atoms, 9×9×9 k-mesh, 17×17×17 k-mesh for the density of states): 95 s on 16 vCPUs (Intel Xeon)."]}}